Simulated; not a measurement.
{"formula": "Ba2SrAl2Si2", "space_group": "Immm", "property": "electric field gradients and quadrupole couplings", "method": {"name": "r²SCAN", "program": "dft", "known_error": "In our tests on 74 crystals, 83 quadrupole couplings of various elements lay typically 10% from the measured ones, and within 25% four times in five, though small ones can be far off."}, "notes": ["The gradients are for atoms at rest. Vzz is the tensor's principal value of largest size. A coupling is the size of eQVzz/h, for the isotope's tabulated quadrupole moment Q (Stone, IAEA, INDC(NDS)-0833, 2021)."], "caution": "Some of these results are doubtful; see the notes after them.", "values": {"sites": {"Ba": {"Vzz_1e21_V_per_m2": -1.97, "asymmetry": 0.4, "isotope": "137Ba", "quadrupole_coupling_size_MHz": 11.2, "highest_NQR_line_MHz": 5.76}, "Sr": {"Vzz_1e21_V_per_m2": -2.56, "asymmetry": 0.98, "isotope": "87Sr", "quadrupole_coupling_size_MHz": 18.9, "highest_NQR_line_MHz": 2.89}, "Al": {"Vzz_1e21_V_per_m2": 1.54, "asymmetry": 0.83, "Vzz_axis": "along b", "isotope": "27Al", "quadrupole_coupling_size_MHz": 5.46, "highest_NQR_line_MHz": 1.48}, "Si": {"Vzz_1e21_V_per_m2": -0.35, "asymmetry": 0.46}}}, "structure": {"cell": {"a": 4.265, "b": 4.972, "c": 19.987}, "sites": [["Ba", "4i", 0, 0, 0.184], ["Sr", "2b", 0, 0.5, 0.5], ["Al", "4j", 0.5, 0, 0.4363], ["Si", "4i", 0, 0, 0.3689]], "relaxed_in": "r²SCAN", "starting_structure": "a calculated one from the Open Quantum Materials Database"}, "ground_state": {"method": "r²SCAN", "program": "dft", "energy_above_hull_meV_per_atom": 1, "magnetic_order": "none"}, "notes_on_the_results": {"notes": ["By Löwdin's projections, Al's p orbital along the axis of Vzz holds 0.79 electrons, and the two across it 0.73 each on average. These counts move charge from anions to cations, so they compare only between sites with like neighbours, and to about 0.03 electron. In our tests an imbalance of under 0.2 electron followed the gradient poorly.", "At Ba, Sr and Si, a coarser mesh of k-points may change the gradient by up to a quarter, or by 0.04 × 10²¹ V/m² where it is small.", "Where the asymmetry is near 1, Vzz's sign and axis say little."]}, "run_times": {"this_property": ["r²SCAN single point with electric field gradients, 2 runs (7 atoms): 11 s (1,125 k-points) and 17 s (2,160 k-points) on 16 vCPUs (AMD EPYC).", "r²SCAN single point (7 atoms, 480 k-points): 16 s on 4 vCPUs (AMD EPYC).", "Together these used 8.5 vCPU-minutes."]}}